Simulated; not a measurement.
{"formula": "LiBaAlP2", "space_group": "C2/m", "property": "Bader charges", "method": {"name": "r²SCAN, with Bader's analysis of the density", "program": "our DFT code", "known_error": "In our tests on over 100 crystals, our DFT code's and VASP's mean charges of an element differed by 0.01 e in the median, and by about 0.3 e at most, in perchlorates, where our DFT code's match a calculation with all the electrons."}, "notes": ["Sites are numbered by element in the order of the structure's list, and are given only where an element's atoms differ by 0.05 e or more.", "A Bader charge is not an oxidation state: in a salt it's usually smaller, and in an alloy it also counts how the atoms share the space.", "Our own script averages the atoms' charges, and gives any maximum of the density on a bond between two like atoms of a non-metal or metalloid to those atoms."], "structure": {"cell": {"a": 13.08, "b": 4.068, "c": 9.894, "beta": 122.26}, "sites": [["Li", "4i", 0.151, 0, 0.4339], ["Ba", "4i", 0.3233, 0, 0.8553], ["Al", "4i", 0.4686, 0, 0.3274], ["P", "4i", 0.0525, 0, 0.8285], ["P", "4i", 0.3391, 0, 0.4252]], "relaxed_in": "r²SCAN", "starting_structure": "a calculated one from the Alexandria database"}, "values": {"mean_charges_e": {"Li": 0.86, "Ba": 1.37, "Al": 2.1, "P": -2.17}, "charges_of_unlike_sites_e": {"P1": -2.11, "P2": -2.22}, "mean_basin_volumes_Å3": {"Li": 3.3, "Ba": 27.6, "Al": 6.9, "P": 36.7}}, "ground_state": {"method": "r²SCAN", "program": "our DFT code", "energy_above_hull_meV_per_atom": 0, "magnetic_order": "none"}, "notes_on_the_results": {"notes": ["The remaining notes are on the crystal's structure and ground state.", "At its size, the gap in r²SCAN is typically 20 to 40% too narrow, by our tests, and can be under half the real one."]}, "run_times": {"this_property": ["Our DFT code, r²SCAN single point with Bader charges (10 atoms, 200 k-points): 33 s on 4 vCPUs (Intel Xeon)."]}}